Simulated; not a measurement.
{"series": "Exchange of hydroxide, oxide or water for Cl⁻, and a proton, to give Ta(V) with n × chloride, at a net charge of 0", "what_changes": "the number of ligands, n", "about": "These values are gathered from the members' own records, and the series may have further members that aren't given here. A pair of members is compared in the methods that have both. The methods disagree on it if two put it in opposite orders, each by more than any stated margin, and it's otherwise too close to tell if one is within that margin. Signs are counted likewise. A percentage is null where the mean size is within the margin. Agreement between methods doesn't show that they're right.", "quantities": [{"quantity": "log₁₀ K of exchange, with 12 outer waters", "methods_and_checks": ["Single points in def2-TZVPD and SMD water, with any CCSD(T) in a local approximation (DLPNO) and near its basis limit, on B3LYP-D4's structures and vibrations of the lowest forms that a learned potential proposed, at 25 °C. Any CCSD(T) has ωB97M-V's outer waters. All methods share their arrangements, which scatter by about 6 kJ/mol a solute, so small differences between members may be chance. We found too few measured constants of this sort to check it. As a rough guide, this is the check of our binding constants. Against 553 binding constants that were measured, or follow from measured constants, ωB97M-V's values with 12 outer waters were 2.5 powers of ten off on average (50% of their mean size), with a mean error of +1.8.", "The local approximation can err more for a metal's oxo ions than for other species. On seven such reactions it was within 0.04 eV of canonical CCSD(T) for four, and off by 1.0, 2.2 and 2.3 powers of ten for the rest, the last being for HMnO₄'s pKa with no outer waters, which it puts at −2.0 against the canonical −4.3 (about 50% off)."], "members": [{"member": "n = 1", "note": "[TaO(OH)₃(H₂O)₂] + Cl⁻ + H⁺ ⇌ [TaCl(OH)₄(H₂O)] + H₂O.", "ωB97M-V": 0.0, "PBE0-D3(BJ)": -0.5, "r²SCAN-D4": -0.6}, {"member": "n = 2", "note": "[TaCl(OH)₄(H₂O)] + Cl⁻ + H⁺ ⇌ [TaCl₂(OH)₃(H₂O)] + H₂O.", "ωB97M-V": -4.3, "PBE0-D3(BJ)": -4.5, "r²SCAN-D4": -5.8, "CCSD(T)": -2.5}]}, {"quantity": "log₁₀ K of exchange, with no outer waters", "methods_and_checks": ["Single points in def2-TZVPD and SMD water, with any CCSD(T) in a local approximation (DLPNO) and near its basis limit, on B3LYP-D4's structures and vibrations of the lowest forms that a learned potential proposed, at 25 °C. Each species' form was chosen by ωB97M-V, allowing for outer waters, and so needn't be its lowest without them, or in another method. We found too few measured constants of this sort to check it. As a rough guide, this is the check of our binding constants. Against 553 binding constants that were measured, or follow from measured constants, ωB97M-V's values with no outer waters were 9.3 powers of ten off on average (185% of their mean size), with a mean error of +9.3.", "The local approximation can err more for a metal's oxo ions than for other species. On seven such reactions it was within 0.04 eV of canonical CCSD(T) for four, and off by 1.0, 2.2 and 2.3 powers of ten for the rest, the last being for HMnO₄'s pKa with no outer waters, which it puts at −2.0 against the canonical −4.3 (about 50% off)."], "members": [{"member": "n = 1", "note": "[TaO(OH)₃(H₂O)₂] + Cl⁻ + H⁺ ⇌ [TaCl(OH)₄(H₂O)] + H₂O.", "ωB97M-V": 7.3, "PBE0-D3(BJ)": 10.5, "r²SCAN-D4": 9.4, "LC-ωPBE-D3(BJ)": 11.0}, {"member": "n = 2", "note": "[TaCl(OH)₄(H₂O)] + Cl⁻ + H⁺ ⇌ [TaCl₂(OH)₃(H₂O)] + H₂O.", "ωB97M-V": 2.3, "PBE0-D3(BJ)": 5.8, "r²SCAN-D4": 4.3, "LC-ωPBE-D3(BJ)": 5.8, "CCSD(T)": 5.8}]}, {"quantity": "the product's shortest bond from the centre to that ligand, in Å", "methods_and_checks": ["B3LYP-D4 in C-PCM water, with no outer waters. Each species' form was chosen by ωB97M-V, allowing for outer waters, and so needn't be its lowest without them, or in another method."], "members": [{"member": "n = 1", "note": "In [TaCl(OH)₄(H₂O)].", "B3LYP-D4": 2.531}, {"member": "n = 2", "note": "In [TaCl₂(OH)₃(H₂O)].", "B3LYP-D4": 2.452}]}]}